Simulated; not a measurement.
{"series": "Ions by the loss of Cl from WCl₃₋ₙBrₙ, in the gas", "what_changes": "the number of Cl ligands that Br replaces, n", "about": "These values are gathered from the members' own records, and the series may have further members that aren't given here. A pair of members is compared in the methods that have both. The methods disagree on it if two put it in opposite orders, each by more than any stated margin, and it's otherwise too close to tell if one is within that margin. Signs are counted likewise. A percentage is null where the mean size is within the margin. Agreement between methods doesn't show that they're right.", "quantities": [{"quantity": "the threshold at 0 K of dissociative attachment, with the electron on what is lost, in eV", "methods_and_checks": ["A threshold is the least energy that an electron has to bring for the parts at rest, with no barrier or resonance calculated, and a negative one means that the step gives out energy. Single points in PySCF, in a triple-zeta basis with diffuse functions (quadruple zeta for CCSD(T)), on ωB97X-D3(BJ) structures, with a shared spin–orbit shift and, unless the value is vertical, zero-point energy. A member may never have been made. Each ion has the lowest form that any start reached. Other isomers weren't searched for, and may lie lower. Thresholds of attachment aren't checked against measurements."], "members": [{"member": "e⁻ + WCl3 → WCl2 + Cl⁻", "note": "The triplet of WCl2 lies too close to its quintet to be sure of its spin.", "ωB97M-V": 0.87, "PBE0-D3(BJ)": 0.92, "r²SCAN-D4": 0.95, "B2GP-PLYP-D3(BJ)": 0.99, "CCSD(T)": 0.85}, {"member": "e⁻ + WCl2Br → WClBr + Cl⁻", "note": "The triplet of WClBr lies too close to its quintet to be sure of its spin.", "ωB97M-V": 0.86, "PBE0-D3(BJ)": 0.91, "r²SCAN-D4": 0.94, "B2GP-PLYP-D3(BJ)": 0.99, "CCSD(T)": 0.84}, {"member": "e⁻ + WClBr2 → WBr2 + Cl⁻", "ωB97M-V": 0.85, "PBE0-D3(BJ)": 0.9, "r²SCAN-D4": 0.93, "B2GP-PLYP-D3(BJ)": 0.99, "CCSD(T)": 0.83}], "agreement": {"margin": 0.05, "all methods": {"on_each_member's_sign": {"agree": 3, "disagree": 0}, "on_each_pair's_order": {"agree": 0, "disagree": 0, "too_close_to_tell": 3}}, "PBE0-D3(BJ) against ωB97M-V": {"on_each_member's_sign": {"agree": 3, "disagree": 0}, "on_each_pair's_order": {"agree": 0, "disagree": 0, "too_close_to_tell": 3}, "mean_difference": 0.05, "mean_absolute_difference_as_percent_of_the_mean_size": 5.8, "mean_absolute_difference_in_changes_between_members_as_percent_of_their_mean_size": null}, "r²SCAN-D4 against ωB97M-V": {"on_each_member's_sign": {"agree": 3, "disagree": 0}, "on_each_pair's_order": {"agree": 0, "disagree": 0, "too_close_to_tell": 3}, "mean_difference": 0.08, "mean_absolute_difference_as_percent_of_the_mean_size": 9.3, "mean_absolute_difference_in_changes_between_members_as_percent_of_their_mean_size": null}, "B2GP-PLYP-D3(BJ) against ωB97M-V": {"on_each_member's_sign": {"agree": 3, "disagree": 0}, "on_each_pair's_order": {"agree": 0, "disagree": 0, "too_close_to_tell": 3}, "mean_difference": 0.13, "mean_absolute_difference_as_percent_of_the_mean_size": 15.1, "mean_absolute_difference_in_changes_between_members_as_percent_of_their_mean_size": null}, "CCSD(T) against ωB97M-V": {"on_each_member's_sign": {"agree": 3, "disagree": 0}, "on_each_pair's_order": {"agree": 0, "disagree": 0, "too_close_to_tell": 3}, "mean_difference": -0.02, "mean_absolute_difference_as_percent_of_the_mean_size": 2.3, "mean_absolute_difference_in_changes_between_members_as_percent_of_their_mean_size": null}}}, {"quantity": "the threshold at 0 K of dissociative ionisation, in eV", "methods_and_checks": ["A threshold is the least energy that an electron has to bring for the parts at rest, with no barrier or resonance calculated, and a negative one means that the step gives out energy. Single points in PySCF, in a triple-zeta basis with diffuse functions (quadruple zeta for CCSD(T)), on ωB97X-D3(BJ) structures, with a shared spin–orbit shift and, unless the value is vertical, zero-point energy. A member may never have been made. Each ion has the lowest form that any start reached. Other isomers weren't searched for, and may lie lower. The check that follows covers only the members that are marked as within it. On 16 measured thresholds of dissociative ionisation (of halomethanes, three hydrides and three carbonyls), ωB97M-V is off by a mean of 0.25 eV (2.1%), which passes the limit of 3% that was set beforehand, as do its trends."], "members": [{"member": "e⁻ + WCl3 → WCl2⁺ + Cl + 2 e⁻", "ωB97M-V": 12.5, "PBE0-D3(BJ)": 12.45, "r²SCAN-D4": 12.44, "B2GP-PLYP-D3(BJ)": 12.41, "CCSD(T)": 12.35}, {"member": "e⁻ + WCl2Br → WClBr⁺ + Cl + 2 e⁻", "ωB97M-V": 12.43, "PBE0-D3(BJ)": 12.36, "r²SCAN-D4": 12.34, "B2GP-PLYP-D3(BJ)": 12.33, "CCSD(T)": 12.27}, {"member": "e⁻ + WClBr2 → WBr2⁺ + Cl + 2 e⁻", "ωB97M-V": 12.37, "PBE0-D3(BJ)": 12.28, "r²SCAN-D4": 12.26, "B2GP-PLYP-D3(BJ)": 12.25, "CCSD(T)": 12.19}], "agreement": {"margin": 0.05, "all methods": {"on_each_member's_sign": {"agree": 3, "disagree": 0}, "on_each_pair's_order": {"agree": 3, "disagree": 0}}, "PBE0-D3(BJ) against ωB97M-V": {"on_each_member's_sign": {"agree": 3, "disagree": 0}, "on_each_pair's_order": {"agree": 3, "disagree": 0}, "mean_difference": -0.07, "mean_absolute_difference_as_percent_of_the_mean_size": 0.6, "mean_absolute_difference_in_changes_between_members_as_percent_of_their_mean_size": 30.8}, "r²SCAN-D4 against ωB97M-V": {"on_each_member's_sign": {"agree": 3, "disagree": 0}, "on_each_pair's_order": {"agree": 3, "disagree": 0}, "mean_difference": -0.0867, "mean_absolute_difference_as_percent_of_the_mean_size": 0.7, "mean_absolute_difference_in_changes_between_members_as_percent_of_their_mean_size": 38.5}, "B2GP-PLYP-D3(BJ) against ωB97M-V": {"on_each_member's_sign": {"agree": 3, "disagree": 0}, "on_each_pair's_order": {"agree": 3, "disagree": 0}, "mean_difference": -0.103, "mean_absolute_difference_as_percent_of_the_mean_size": 0.8, "mean_absolute_difference_in_changes_between_members_as_percent_of_their_mean_size": 23.1}, "CCSD(T) against ωB97M-V": {"on_each_member's_sign": {"agree": 3, "disagree": 0}, "on_each_pair's_order": {"agree": 3, "disagree": 0}, "mean_difference": -0.163, "mean_absolute_difference_as_percent_of_the_mean_size": 1.3, "mean_absolute_difference_in_changes_between_members_as_percent_of_their_mean_size": 23.1}}}, {"quantity": "the threshold at 0 K of dissociative attachment, with the electron on what remains, in eV", "methods_and_checks": ["A threshold is the least energy that an electron has to bring for the parts at rest, with no barrier or resonance calculated, and a negative one means that the step gives out energy. Single points in PySCF, in a triple-zeta basis with diffuse functions (quadruple zeta for CCSD(T)), on ωB97X-D3(BJ) structures, with a shared spin–orbit shift and, unless the value is vertical, zero-point energy. A member may never have been made. Each ion has the lowest form that any start reached. Other isomers weren't searched for, and may lie lower. Thresholds of attachment aren't checked against measurements."], "members": [{"member": "e⁻ + WCl3 → WCl2⁻ + Cl", "note": "The methods disagree on the spin of WCl2⁻: the sextet is lower in PBE0-D3(BJ) and r²SCAN-D4, by up to 0.41 eV. The relaxed WCl2⁻ is taken as the quartet in every method.", "ωB97M-V": 2.31, "PBE0-D3(BJ)": 2.66, "r²SCAN-D4": 2.87, "B2GP-PLYP-D3(BJ)": 2.47, "CCSD(T)": 2.31}, {"member": "e⁻ + WCl2Br → WClBr⁻ + Cl", "note": "The quartet of WClBr⁻ lies too close to its sextet to be sure of its spin.", "ωB97M-V": 2.57, "PBE0-D3(BJ)": 2.49, "r²SCAN-D4": 2.62, "B2GP-PLYP-D3(BJ)": 2.65, "CCSD(T)": 2.4}, {"member": "e⁻ + WClBr2 → WBr2⁻ + Cl", "note": "The quartet of WBr2⁻ lies too close to its sextet to be sure of its spin.", "ωB97M-V": 2.43, "PBE0-D3(BJ)": 2.37, "r²SCAN-D4": 2.5, "B2GP-PLYP-D3(BJ)": 2.54, "CCSD(T)": 2.27}], "agreement": {"margin": 0.05, "all methods": {"on_each_member's_sign": {"agree": 3, "disagree": 0}, "on_each_pair's_order": {"agree": 1, "disagree": 2}}, "PBE0-D3(BJ) against ωB97M-V": {"on_each_member's_sign": {"agree": 3, "disagree": 0}, "on_each_pair's_order": {"agree": 1, "disagree": 2}, "mean_difference": 0.07, "mean_absolute_difference_as_percent_of_the_mean_size": 6.7, "mean_absolute_difference_in_changes_between_members_as_percent_of_their_mean_size": 165.4}, "r²SCAN-D4 against ωB97M-V": {"on_each_member's_sign": {"agree": 3, "disagree": 0}, "on_each_pair's_order": {"agree": 1, "disagree": 2}, "mean_difference": 0.227, "mean_absolute_difference_as_percent_of_the_mean_size": 9.3, "mean_absolute_difference_in_changes_between_members_as_percent_of_their_mean_size": 196.2}, "B2GP-PLYP-D3(BJ) against ωB97M-V": {"on_each_member's_sign": {"agree": 3, "disagree": 0}, "on_each_pair's_order": {"agree": 3, "disagree": 0}, "mean_difference": 0.117, "mean_absolute_difference_as_percent_of_the_mean_size": 4.8, "mean_absolute_difference_in_changes_between_members_as_percent_of_their_mean_size": 30.8}, "CCSD(T) against ωB97M-V": {"on_each_member's_sign": {"agree": 3, "disagree": 0}, "on_each_pair's_order": {"agree": 2, "disagree": 0, "too_close_to_tell": 1}, "mean_difference": -0.11, "mean_absolute_difference_as_percent_of_the_mean_size": 4.5, "mean_absolute_difference_in_changes_between_members_as_percent_of_their_mean_size": 65.4}}}]}